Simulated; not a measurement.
{"formula": "Cs2NaYCl6", "space_group": "Fm-3m", "property": "infrared spectrum", "method": {"name": "r²SCAN+rVV10, from the harmonic vibrations at Γ and the Born charges, with the response to a field in r²SCAN", "program": "dft", "known_error": "In our tests of r²SCAN on 200 measured infrared and Raman lines of 41 crystals, half of the frequencies were within 1.6% and nine in ten within 7%, soft ones worst, but no intensity was compared with a measurement."}, "notes": ["By symmetry, the optical modes are A1g + Eg + 2T2g, seen in Raman spectra alone; 4T1u, seen in infrared spectra alone; and T1g + T2u, seen in neither.", "Only a few kinds of bond are examined in naming a mode's motion, so it may also stretch others.", "The lines are at their harmonic, transverse frequencies. Stability away from Γ wasn't calculated. Intensities are areas, averaged over directions and for a mole of the formula as it's written. A relative one has the largest as 100, and is null where symmetry forbids the line. Only the main shares of the kinetic energy are given.", "The remaining notes are on the crystal's structure and ground state.", "The gap of a halide in r²SCAN+rVV10 is typically 25 to 35% too narrow, by our tests."], "values": {"infrared_active_lines": 4, "strongest_line_cm-1": 276, "its_intensity_km_per_mol": 934, "total_intensity_km_per_mol": 1461, "highest_polar_longitudinal_frequency_cm-1": 314, "lines": [{"frequency_cm-1": 24, "symmetry": "T1g", "relative_intensity": null, "raman_active": false, "kinetic_energy": "Cl 100%", "motion": "turns YCl₆ groups"}, {"frequency_cm-1": 47, "symmetry": "T2g", "relative_intensity": null, "raman_active": true, "kinetic_energy": "Cs 100%"}, {"frequency_cm-1": 58, "symmetry": "T1u", "relative_intensity": 14, "raman_active": false, "kinetic_energy": "Cs 55%, Cl 29%"}, {"frequency_cm-1": 80, "symmetry": "T2u", "relative_intensity": null, "raman_active": false, "kinetic_energy": "Cl 100%", "motion": "bends YCl₆ groups"}, {"frequency_cm-1": 111, "symmetry": "T1u", "relative_intensity": 40, "raman_active": false, "kinetic_energy": "Cl 64%, Y 22%", "motion": "bends YCl₆ groups"}, {"frequency_cm-1": 125, "symmetry": "T2g", "relative_intensity": null, "raman_active": true, "kinetic_energy": "Cl 100%", "motion": "bends YCl₆ groups"}, {"frequency_cm-1": 197, "symmetry": "T1u", "relative_intensity": 2, "raman_active": false, "kinetic_energy": "Na 77%, Y 21%"}, {"frequency_cm-1": 235, "symmetry": "Eg", "relative_intensity": null, "raman_active": true, "kinetic_energy": "Cl 100%", "motion": "stretches Y–Cl antisymmetrically"}, {"frequency_cm-1": 276, "symmetry": "T1u", "relative_intensity": 100, "raman_active": false, "kinetic_energy": "Cl 68%, Y 29%", "motion": "stretches Y–Cl antisymmetrically"}, {"frequency_cm-1": 295, "symmetry": "A1g", "relative_intensity": null, "raman_active": true, "kinetic_energy": "Cl 100%", "motion": "stretches Y–Cl symmetrically"}]}, "structure": {"cell": {"a": 10.64}, "sites": [["Cs", "8c", 0.25, 0.25, 0.25], ["Na", "4a", 0, 0, 0], ["Y", "4b", 0.5, 0.5, 0.5], ["Cl", "24e", 0.254, 0, 0]], "relaxed_in": "r²SCAN+rVV10", "starting_structure": "a measured one from the Crystallography Open Database"}, "ground_state": {"method": "r²SCAN+rVV10", "program": "dft", "energy_above_hull_meV_per_atom": 0, "magnetic_order": "none"}, "notes_on_the_results": {"notes": ["The Born charges, as means over directions and each element's atoms, are 1.31 for Cs, 1.24 for Na, 3.38 for Y and −1.21 for Cl. A line's dipole needn't follow from the mean Born charges, since their principal values run from −1.83 to −0.89 for Cl. A flat surface's strongest phonon polariton, at which the permittivity is −1, lies at 303 cm⁻¹."]}, "run_times": {"this_property": ["r²SCAN+rVV10 finite-difference Γ-point phonons with their ground state (10 atoms, 3×3×3 k-mesh): 15 s on 16 vCPUs (AMD EPYC).", "r²SCAN DFPT permittivity and Born charges with their ground state (10 atoms, 3×3×3 k-mesh, further k-points of its own for the field's response): 16 s on 4 vCPUs (AMD EPYC).", "Together these used 5.1 vCPU-minutes."]}}